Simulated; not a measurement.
{"formula": "TbYAg2Se4", "space_group": "Cmm2", "property": "effective masses", "method": {"name": "r²SCAN without spin–orbit coupling or phonons, as the bare bands' conductivity masses, averaged over each edge's carriers at 300 K", "program": "Our DFT code and BoltzTraP2 26.3.1", "known_error": "We have no test with 4f electrons in the core, and in our tests against HSE06 with spin–orbit coupling, r²SCAN's mean masses were 8% off for the electrons of 12 semiconductors and 13% off for the holes of nine, which were mostly too light."}, "notes": ["A carrier's mass is the harmonic mean over directions.", "The distance to the next band is the least at one k-point, among the states within 0.1 eV of the edge.", "Real 4f levels, which are left out, can lie within the gap, and then take the place of a band edge.", "The remaining notes are on the crystal's structure and ground state.", "Tb is calculated as trivalent, with its 4f electrons held in the core, so their moment and levels are left out. Its PAW file is pslibrary's, regenerated with an added f projector that was set by agreement with VASP.", "r²SCAN puts Cu's and Ag's filled d levels too high, so such a compound's gap is typically 0.6 to 1.1 eV too narrow, and can close."], "structure": {"cell": {"a": 9.593, "b": 9.588, "c": 4.288}, "sites": [["Ag", "4c", 0.25, 0.25, 0], ["Tb", "2a", 0, 0, 0.2134], ["Y", "2b", 0, 0.5, 0.7821], ["Se", "4d", 0.2021, 0, 0.7225], ["Se", "4e", 0, 0.2987, 0.2745]], "relaxed_in": "r²SCAN", "starting_structure": "a calculated one from the Open Quantum Materials Database"}, "values": {"electron_mass_mₑ": 0.42, "electron_masses_by_direction_mₑ": {"along c": 0.37, "along a": 0.43, "along b": 0.48}, "electron_density_of_states_mass_mₑ": 0.4, "effective_density_of_conduction_states_at_300_K_per_cm3": 6.3e+18, "conduction_bottom_at": "Γ", "distance_to_the_next_conduction_band_eV": 0.25, "hole_mass_mₑ": 0.6, "hole_masses_by_direction_mₑ": {"along c": 0.58, "along a": 0.6, "along b": 0.61}, "hole_density_of_states_mass_mₑ": 0.58, "effective_density_of_valence_states_at_300_K_per_cm3": 1.1e+19, "valence_top_at": "Γ", "distance_to_the_next_valence_band_eV": 0.37}, "ground_state": {"method": "r²SCAN", "program": "our DFT code", "energy_above_hull_meV_per_atom": 0, "magnetic_order_without_4f_moments": "none"}, "run_times": {"this_property": ["Our DFT code, r²SCAN single point with band energies, 3 runs (8 atoms, 48 k-points): from 21 s (bands at 52 k-points) to 77 s (bands at 143 k-points) on 4 vCPUs (Intel Xeon), summing to 2.4 min.", "Our DFT code, r²SCAN single point with band energies, 3 runs (8 atoms, 48 k-points): from 19 s to 23 s (both of those: bands at 320 k-points) on 16 vCPUs (Intel Xeon), summing to 65 s.", "BoltzTraP2, band interpolation and Boltzmann transport (8 atoms, 4 bands, 411 irreducible k-points): 18 s on 4 vCPUs (AMD EPYC).", "Together these used 28 vCPU-minutes."]}}